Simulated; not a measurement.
{"formula": "Cs3AgSe", "space_group": "P2_1/m", "property": "relaxed structure and formation energy", "method": {"name": "r²SCAN+rVV10", "program": "dft"}, "notes": ["The hull is built from a list of measured and predicted phases of these elements, in the same method. Most of those were relaxed by a learned potential and then loosely by DFT, which in a few left the potential's cell as it was.", "In our tests the cohesive energies of 22 transition metals missed by 0.4 eV per atom on average, and a compound carries its elements' errors in proportion.", "A label such as Cs1 counts that element's sites, in the structure's order.", "The formation energy is relative to bcc Cs, fcc Ag and trigonal Se.", "Our list of phases has no other structure of this formula, so none was compared.", "r²SCAN+rVV10 puts Cu's and Ag's filled d levels too high, so such a compound's gap is typically 0.6 to 1.1 eV too narrow, and can close."], "caution": "Some of these results are doubtful; see the notes after them.", "values": {"formation_energy_eV_per_atom": -0.74, "energy_above_hull_meV_per_atom": 51, "cohesive_energy_eV_per_atom": 2.38, "band_gap_eV": 0.1, "gap_is_direct": false, "least_direct_gap_eV": 0.25, "density_g_per_cm3": 4.59, "volume_Å3_per_atom": 42.35, "magnetic_order": "none", "dimensions_of_bonding": 3, "is_polar": false, "nearest_neighbours_Å": {"Ag–Ag": 2.75, "Cs–Ag": 3.45, "Cs–Se": 3.57}, "neighbours": {"Cs1": "3 Ag (1 at 3.45 and 2 at 4.08 Å), 3 Se (2 at 3.65 and 1 at 3.83 Å) and 7 Cs at 4.21 to 4.47 Å", "Cs2": "1 Ag at 3.53 Å, 3 Se (2 at 3.57 and 1 at 3.65 Å) and 8 Cs at 3.89 to 4.40 Å", "Cs3": "3 Ag (1 at 3.52 and 2 at 4.07 Å), 3 Se (1 at 3.68 and 2 at 3.79 Å) and 7 Cs at 4.12 to 4.47 Å", "Ag": "2 Ag at 2.75 Å (150° apart) and 7 Cs (3 at 3.45 to 3.53 and 4 at 4.07 to 4.08 Å)", "Se": "9 Cs at 3.57 to 3.83 Å"}, "lowest_mixture_of_other_formulas": [{"formula": "Cs2Se", "space_group": "Pnma", "share_of_atoms": 0.6, "formation_energy_eV_per_atom": -1.319, "structure_is_from": "the Materials Project"}, {"formula": "Ag", "share_of_atoms": 0.2}, {"formula": "Cs", "share_of_atoms": 0.2}], "energy_above_that_mixture_meV_per_atom": 51}, "structure": {"cell": {"a": 9.274, "b": 5.303, "c": 9.526, "beta": 115.32}, "sites": [["Cs", "2e", 0.0671, 0.25, 0.1911], ["Cs", "2e", 0.3307, 0.25, 0.9242], ["Cs", "2e", 0.6185, 0.25, 0.4205], ["Ag", "2e", 0.0331, 0.25, 0.5379], ["Se", "2e", 0.6702, 0.25, 0.8258]], "relaxed_in": "r²SCAN+rVV10", "before_relaxation": {"source": "a calculated one from the Alexandria database", "space_group": "P2_1/m", "cell": {"a": 9.503, "b": 5.476, "c": 10.316, "beta": 95.6}, "sites": [["Cs", "2e", 0.0323, 0.25, 0.1705], ["Cs", "2e", 0.3567, 0.25, 0.8899], ["Cs", "2e", 0.6942, 0.25, 0.5816], ["Ag", "2e", 0.0662, 0.25, 0.5294], ["Se", "2e", 0.7401, 0.25, 0.9156]]}}, "notes_on_the_results": {"notes": ["DFT reaches this structure both by itself and after a learned potential has taken the relaxation's first steps. No distortion of lower symmetry was looked for, except any that an order of spins or orbitals brings, so the crystal may be unstable against one.", "With a gap as narrow as this crystal's, r²SCAN+rVV10 can put the wrong valley lowest, as it does in Ge.", "The crystal's relaxation moved far from the starting structure.", "No moments survive from a start with parallel spins.", "The band gap is indirect, from Γ to the zone-boundary point k = (0.5, 0, −0.5). The least direct gap lies at a point near k = (0.4, 0, −0.45). Here k is in the reciprocal axes of the conventional cell."], "on_the_method": {"known_error": "On compounds with a large volume per atom in our tests, it missed measured formation enthalpies by 0.06 eV per atom and volumes by 1.7% on average. Its competing phases and elements may have used any of our builds. Put on one zero, their energies agreed within 0.13 meV per atom in nine of ten, but about one magnetic run in fifty ended in another state."}}, "run_times": {"relaxation_and_ground_state": ["The learned potential PET-MAD, first guess at the structure, which DFT may not use (10 atoms): 17 s on 4 vCPUs (AMD EPYC).", "r²SCAN+rVV10 single point, 4 runs (10 atoms): from 10 s (24 k-points, spin-polarised) to 20 s (32 k-points, spin-polarised, light settings) on 4 vCPUs, summing to 54 s.", "r²SCAN+rVV10 single point, 2 runs (10 atoms, 96 k-points): 13 to 19 s each on 16 vCPUs (Intel Xeon).", "r²SCAN+rVV10 relaxation, 5 runs (10 atoms): from 6 s (24 k-points, 2 steps) to 59 s (40 k-points, 16 steps) on 16 vCPUs, summing to 1.8 min.", "r²SCAN+rVV10 single point with band energies, 2 runs (10 atoms, 54 k-points): 11 s (bands at 20 k-points) and 21 s (bands at 114 k-points) on 16 vCPUs (Intel Xeon).", "r²SCAN+rVV10 single point with band energies (10 atoms, 54 k-points, bands at 10 k-points): 26 s on 4 vCPUs (Intel Xeon).", "Together these used 52 vCPU-minutes."]}}